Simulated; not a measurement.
{"layers_of": "CH", "formula": "CH", "series": "Only the coverage changes.", "face": "Pt(111)", "about": "Part of a network of reactions for the thermal atomic layer deposition of Pt on itself. The slab was cut from the crystal at rev-vdW-DF2's lattice (a = 3.954 Å), and is 6.8 Å thick, with its lowest 50% of atoms held. In rev-vdW-DF2's tests of this slab with Cl, CO and an adatom, a finer k-mesh than the energies' moved an energy of adsorption by up to 0.02 eV (1.5%), a wider cell (where the site was the same) by 0.03 eV (1.7%), and more held layers by 0.04 eV (2.7%), where the percentages are of those energies' mean size.", "method": "Plane-wave PAW DFT in our DFT code. rev-vdW-DF2 made the structures and vibrations, from starts that learned potentials proposed, and r²SCAN+rVV10, optB88-vdW and RPBE are single points on those structures. optB88-vdW is close kin to rev-vdW-DF2, so their agreement shows little. RPBE has no dispersion, so it binds large fragments too weakly, to the slab and to each other. A star marks what is adsorbed. Energies are electronic, with no zero-point energy unless they say so. PET-MAD ran with D3 dispersion. The slab is Pt76, with its lowest 38 atoms held, in a cell of 1.29 nm² by 22.5 Å, with a dipole correction. Its k-mesh is 2×2 shifted for structures and 3×3 shifted for energies, which are extrapolated from a Gaussian smearing of 0.2 eV. Each energy had a search for lower electronic states. rev-vdW-DF2's also tested for a magnet, and the other methods have spin only where it found one. Each layer is the lowest that was found with every copy whole and touching the slab, and with no atom of the slab over about 1.8 Å from its site. It has to repeat with the cell, so an order that doesn't fit is missed. Copies may not come within bonding distance, of about 1.25 single bonds, except by metal, Si or B atoms, or as bare P. Nothing here tests a layer against breaking up, or against a compound of the film.", "known_errors": ["Against 9 binding energies of H, O and small molecules on Ru, Rh and Ir, derived from measurements, the mean absolute error was 0.33 eV (29% of the mean size) in rev-vdW-DF2, 0.49 (43%) in r²SCAN+rVV10, 0.33 (29%) in optB88-vdW and 0.29 (25%) in RPBE. In rev-vdW-DF2, all of them were too strong. RPBE's error is mostly that of NH₃ and two alkanes, which it binds too weakly or not at all. In rev-vdW-DF2, 7 differences between them of over 0.2 eV (0.61 on average) were 25% off, and 100% had the right sign. So rev-vdW-DF2 missed our pass mark (0.2 eV and 25%, with differences under 50% off and 85% right in sign). Trends between faces are barely tested. No measured case had a halogen, a precursor or a large ligand, or was on Mo or a compound.", "Against the 7 densest layers seen in vacuum on Ru and Rh, the mean absolute error was 0.10 of a layer (17% of the mean size) in rev-vdW-DF2, 0.14 (23%) in r²SCAN+rVV10, 0.10 (17%) in optB88-vdW and 0.08 (14%) in RPBE. Ours end where one more molecule binds by under 30 kT, partly at assumed temperatures, and Cl's and Br's were 56% and 31% too dense in rev-vdW-DF2, though slow sticking may limit the measured ones. Against 2 measured falls of binding with coverage on Ru, the mean absolute error was 0.18 eV (41% of the mean size) in rev-vdW-DF2, 0.15 (34%) in r²SCAN+rVV10, 0.18 (40%) in optB88-vdW and 0.07 (16%) in RPBE. So rev-vdW-DF2 met our pass mark (20% in the layers, and 0.2 eV and 50% in the falls). No measured case was of a large ligand, or on Mo or a compound.", "For 42 random fragments and faces, a search twice as long from another seed differed by 0.010 eV a copy on average over 216 counts (4% of their mean change with coverage), and 0.24 at worst, where no atom of the slab had moved by over 0.8 Å. Where one had, it was 0.037 eV a copy on average over 69 counts (11% of their mean change with coverage), and 0.23 at worst.", "In 54 random cases with no spin in the narrower cells, VASP's r²SCAN+rVV10 gave the changes in a copy's mean energy with coverage within 0.011 eV of this program's on average (2.4% of their mean size), and 0.05 eV at worst."], "search": "At each count the learned potential PET-MAD began 64 to 96 relaxations, of ordered and random arrangements and of changes to the lowest. Another learned potential also ranked the lowest, with short anneals. DFT relaxed up to 4 of each count, and a lower one may exist.", "reaction": "CH4(g) → CH* + 1.5 H2(g)", "how_to_read": "A further copy's energy is the mean for those added since the row before. Structures have z from the clean slab's highest atom. Distances between copies leave out H. Only the last listed copy vibrates, with everything else still, and it needn't be a typical one.", "clean_face_in_rev-vdW-DF2": {"sides_Å": [[12.19, 0.0], [-6.09, 10.55]], "repeats_of_its_smallest_cell": 19, "work_function_eV": 5.95, "highest_atoms_Å": "Pt -1.60 6.85 -2.30; Pt -1.92 9.63 -2.30; Pt 1.61 0.18 -2.30; Pt 1.29 2.96 -2.30; Pt 0.96 5.74 -2.30; Pt 0.64 8.51 -2.30; Pt 3.85 1.85 -2.30; Pt 3.53 4.63 -2.30; Pt 3.21 7.40 -2.30; Pt 2.89 10.18 -2.30; Pt 6.42 0.74 -2.30; Pt 6.10 3.52 -2.30; Pt 5.78 6.29 -2.30; Pt 5.45 9.07 -2.30; Pt 8.66 2.40 -2.30; Pt 8.34 5.18 -2.30; Pt -4.17 7.96 -2.30; Pt 11.23 1.29 -2.30; Pt -1.28 4.07 -2.30; Pt -3.20 6.67 0.00; Pt -3.52 9.45 0.00; Pt 0.01 0.00 0.00; Pt -0.31 2.78 0.00; Pt -0.63 5.56 0.00; Pt -0.96 8.34 0.00; Pt 2.25 1.67 0.00; Pt 1.93 4.45 0.00; Pt 1.61 7.23 0.00; Pt 1.29 10.01 0.00; Pt 4.82 0.56 0.00; Pt 4.50 3.34 0.00; Pt 4.18 6.12 0.00; Pt 3.86 8.89 0.00; Pt 7.06 2.23 0.00; Pt 6.74 5.01 0.00; Pt 6.42 7.78 0.00; Pt 9.63 1.12 0.00; Pt 9.31 3.89 0.00"}, "layers": [{"copies": 1, "per_nm²": 0.8, "each_further_copy_eV": {"rev-vdW-DF2": 0.58, "r²SCAN+rVV10": 0.53, "optB88-vdW": 0.64, "RPBE": 0.98, "range": "0.45 eV, 66% of their mean size (0.11 eV without RPBE)", "signs": "agree"}, "in_rev-vdW-DF2": {"copies_by_their_bonds": {"C to 3 Pt": 1}, "bonds_to_the_slab_Å": {"C–Pt": "1.99"}, "mean_bader_charge_e": -0.13, "work_function_eV": 5.73, "largest_move_of_a_slab_atom_Å": 0.15, "the_last_copy's_wavenumbers_cm-1": "471 473 592 775 780 2985", "structure_Å": "C -2.56 8.16 1.22; H -2.56 8.16 2.32"}}, {"copies": 3, "per_nm²": 2.3, "each_further_copy_eV": {"rev-vdW-DF2": 0.68, "r²SCAN+rVV10": 0.64, "optB88-vdW": 0.74, "RPBE": 1.07, "range": "0.43 eV, 55% of their mean size (0.10 eV without RPBE)", "signs": "agree"}, "mean_of_all_copies_eV": {"rev-vdW-DF2": 0.64, "r²SCAN+rVV10": 0.6, "optB88-vdW": 0.7, "RPBE": 1.04}, "in_rev-vdW-DF2": {"copies_by_their_bonds": {"C to 3 Pt": 3}, "bonds_to_the_slab_Å": {"C–Pt": "1.99"}, "to_the_nearest_other_copy_Å": "5.61", "mean_bader_charge_e": -0.14, "work_function_eV": 5.32, "largest_move_of_a_slab_atom_Å": 0.14, "the_last_copy's_wavenumbers_cm-1": "466 473 598 774 776 2994", "structure_Å": "C 7.39 6.49 1.23; H 7.41 6.50 2.33; C 2.88 3.16 1.23; H 2.86 3.17 2.33; C 8.02 0.92 1.23; H 8.02 0.90 2.33"}}, {"copies": 6, "per_nm²": 4.7, "each_further_copy_eV": {"rev-vdW-DF2": 0.98, "r²SCAN+rVV10": 0.98, "optB88-vdW": 1.06, "RPBE": 1.4, "range": "0.42 eV, 38% of their mean size (0.08 eV without RPBE)", "signs": "agree"}, "mean_of_all_copies_eV": {"rev-vdW-DF2": 0.81, "r²SCAN+rVV10": 0.79, "optB88-vdW": 0.88, "RPBE": 1.22}, "in_rev-vdW-DF2": {"copies_by_their_bonds": {"C to 3 Pt": 6}, "bonds_to_the_slab_Å": {"C–Pt": "1.99"}, "to_the_nearest_other_copy_Å": "4.27", "mean_bader_charge_e": -0.14, "work_function_eV": 4.7, "largest_move_of_a_slab_atom_Å": 0.14, "the_last_copy's_wavenumbers_cm-1": "456 473 605 766 777 2994", "structure_Å": "C 7.38 6.48 1.24; H 7.40 6.50 2.34; C 2.90 3.14 1.24; H 2.86 3.15 2.34; C 8.03 0.93 1.24; H 8.03 0.90 2.34; C 3.21 7.40 1.23; H 3.23 7.39 2.33; C -1.27 4.07 1.24; H -1.29 4.05 2.34; C -1.92 9.62 1.23; H -1.93 9.64 2.33"}}, {"copies": 9, "per_nm²": 7.0, "each_further_copy_eV": {"rev-vdW-DF2": 1.51, "r²SCAN+rVV10": 1.51, "optB88-vdW": 1.59, "RPBE": 1.96, "range": "0.45 eV, 27% of their mean size (0.08 eV without RPBE)", "signs": "agree"}, "mean_of_all_copies_eV": {"rev-vdW-DF2": 1.04, "r²SCAN+rVV10": 1.03, "optB88-vdW": 1.12, "RPBE": 1.47}, "in_rev-vdW-DF2": {"copies_by_their_bonds": {"C to 3 Pt": 9}, "bonds_to_the_slab_Å": {"C–Pt": "1.98 to 2.02"}, "to_the_nearest_other_copy_Å": "2.86 to 3.22", "mean_bader_charge_e": -0.17, "work_function_eV": 4.26, "largest_move_of_a_slab_atom_Å": 0.62, "the_last_copy's_wavenumbers_cm-1": "456 510 605 800 821 2997", "structure_Å": "C 0.74 1.67 1.34; H 0.84 1.93 2.41; C 4.23 10.34 1.35; H 3.97 10.33 2.42; C -1.77 6.79 1.34; H -1.87 6.84 2.43; C -0.31 9.72 1.28; H -0.25 9.76 2.38; C 7.86 3.69 1.29; H 7.91 3.69 2.38; C 1.11 5.70 1.30; H 1.25 5.71 2.39; C 5.36 2.00 1.32; H 5.38 1.99 2.41; C -4.99 9.04 1.33; H -4.82 8.83 2.40; C 5.05 4.97 1.29; H 5.02 5.01 2.39"}}, {"copies": 12, "per_nm²": 9.3, "mean_of_all_copies_eV": {"rev-vdW-DF2": 1.21, "r²SCAN+rVV10": 1.2, "optB88-vdW": 1.28, "RPBE": 1.64}, "in_rev-vdW-DF2": {"copies_by_their_bonds": {"C to 3 Pt": 12}, "bonds_to_the_slab_Å": {"C–Pt": "1.97 to 2.04"}, "to_the_nearest_other_copy_Å": "2.68 to 3.11", "mean_bader_charge_e": -0.19, "work_function_eV": 3.99, "largest_move_of_a_slab_atom_Å": 1.15, "the_last_copy's_wavenumbers_cm-1": "472 554 617 830 873 2996", "structure_Å": "C 11.05 1.48 1.55; H 10.77 1.85 2.55; C 2.90 3.06 1.27; H 2.88 3.06 2.37; C 7.87 3.66 1.33; H 8.05 3.51 2.40; C 1.97 0.11 1.51; H 2.44 0.11 2.50; C 2.37 8.51 1.34; H 2.50 8.41 2.43; C 4.98 4.91 1.33; H 4.74 4.92 2.40; C 8.11 0.98 1.33; H 8.21 1.15 2.41; C -0.58 9.91 1.33; H -0.76 9.97 2.41; C 5.33 8.74 1.53; H 5.16 8.30 2.52; C 7.56 6.73 1.32; H 7.69 6.92 2.40; C 0.23 4.17 1.25; H 0.24 4.16 2.35; C -0.15 6.97 1.28; H -0.12 6.96 2.38"}}, {"copies": 15, "per_nm²": 11.7, "mean_of_all_copies_eV": {"rev-vdW-DF2": 1.36, "r²SCAN+rVV10": 1.37, "optB88-vdW": 1.44, "RPBE": 1.82}, "in_rev-vdW-DF2": {"copies_by_their_bonds": {"C to 3 Pt": 15}, "bonds_to_the_slab_Å": {"C–Pt": "1.96 to 2.06"}, "to_the_nearest_other_copy_Å": "2.58 to 2.94", "mean_bader_charge_e": -0.2, "work_function_eV": 3.82, "largest_move_of_a_slab_atom_Å": 1.27, "the_last_copy's_wavenumbers_cm-1": "517 560 621 861 870 2974", "structure_Å": "C 4.36 10.37 1.29; H 4.21 10.35 2.38; C 5.08 4.91 1.25; H 5.04 4.98 2.35; C 1.34 5.71 1.61; H 1.84 5.73 2.58; C 0.99 8.63 1.60; H 1.48 8.72 2.58; C -4.96 9.24 1.33; H -4.83 9.18 2.42; C 7.57 6.53 1.27; H 7.61 6.54 2.37; C 8.06 0.82 1.22; H 8.12 0.75 2.32; C 2.78 3.16 1.22; H 2.71 3.13 2.32; C 0.71 1.62 1.29; H 0.79 1.77 2.38; C 5.42 1.92 1.27; H 5.39 1.84 2.36; C -1.42 3.71 1.54; H -1.64 3.21 2.49; C 7.87 3.71 1.26; H 7.94 3.72 2.36; C -2.16 9.93 1.53; H -2.49 10.36 2.48; C -1.86 6.82 1.92; H -2.37 6.77 2.89; C 4.66 7.58 1.23; H 4.63 7.57 2.33"}}, {"copies": 16, "per_nm²": 12.4, "mean_of_all_copies_eV": {"rev-vdW-DF2": 1.41, "r²SCAN+rVV10": 1.41, "optB88-vdW": 1.51, "RPBE": 1.9}, "in_rev-vdW-DF2": {"copies_by_their_bonds": {"C to 3 Pt": 16}, "bonds_to_the_slab_Å": {"C–Pt": "1.96 to 2.03"}, "to_the_nearest_other_copy_Å": "2.62 to 2.94", "mean_bader_charge_e": -0.2, "work_function_eV": 3.58, "largest_move_of_a_slab_atom_Å": 1.24, "the_last_copy's_wavenumbers_cm-1": "597 598 631 921 923 2980", "structure_Å": "C 7.29 6.62 1.30; H 7.25 6.67 2.40; C 8.18 0.93 1.30; H 8.25 0.94 2.40; C 5.32 8.79 1.56; H 5.12 8.31 2.53; C 2.67 5.96 1.26; H 2.74 5.97 2.36; C 0.28 4.11 1.27; H 0.24 4.05 2.37; C 7.81 3.70 1.28; H 7.90 3.71 2.38; C 11.04 1.56 1.55; H 10.74 1.98 2.52; C 2.82 3.00 1.30; H 2.79 2.94 2.40; C 2.40 8.74 1.28; H 2.47 8.73 2.38; C 5.39 1.94 1.28; H 5.37 1.86 2.38; C 5.09 4.92 1.28; H 5.03 4.99 2.38; C 1.92 0.22 1.56; H 2.44 0.27 2.53; C -0.40 9.89 1.26; H -0.45 9.95 2.36; C -2.27 5.26 1.26; H -2.30 5.19 2.36; C -2.67 8.26 1.28; H -2.70 8.32 2.38; C 0.00 7.04 1.28; H 0.00 7.04 2.38"}}, {"copies": 17, "per_nm²": 13.2, "mean_of_all_copies_eV": {"rev-vdW-DF2": 1.52, "r²SCAN+rVV10": 1.52, "optB88-vdW": 1.64, "RPBE": 2.04}, "in_rev-vdW-DF2": {"copies_by_their_bonds": {"C to 3 Pt": 17}, "bonds_to_the_slab_Å": {"C–Pt": "1.96 to 2.01"}, "to_the_nearest_other_copy_Å": "2.64 to 2.80", "mean_bader_charge_e": -0.2, "work_function_eV": 3.3, "largest_move_of_a_slab_atom_Å": 0.3, "the_last_copy's_wavenumbers_cm-1": "605 612 644 924 931 2981", "structure_Å": "C -2.14 5.45 1.26; H -2.09 5.47 2.36; C -2.46 8.14 1.26; H -2.41 8.13 2.35; C 5.04 4.87 1.25; H 5.00 4.90 2.35; C 10.28 2.63 1.33; H 10.23 2.60 2.43; C 3.21 0.38 1.32; H 3.21 0.37 2.42; C 5.46 2.05 1.29; H 5.46 2.08 2.39; C 10.58 -0.19 1.30; H 10.58 -0.17 2.40; C 0.65 1.52 1.34; H 0.66 1.46 2.44; C 8.04 0.91 1.30; H 8.04 0.94 2.39; C 2.87 3.28 1.27; H 2.86 3.33 2.36; C -0.32 9.69 1.29; H -0.36 9.63 2.39; C 2.16 8.49 1.26; H 2.12 8.39 2.35; C 0.43 4.50 1.28; H 0.45 4.56 2.38; C 4.72 7.50 1.30; H 4.70 7.44 2.39; C 7.38 6.49 1.31; H 7.41 6.48 2.41; C 7.71 3.72 1.29; H 7.70 3.70 2.39; C -5.13 9.28 1.31; H -5.13 9.30 2.41"}}, {"copies": 19, "per_nm²": 14.8, "each_further_copy_eV": {"rev-vdW-DF2": 2.51, "r²SCAN+rVV10": 2.52, "optB88-vdW": 2.71, "RPBE": 3.2, "range": "0.69 eV, 25% of their mean size (0.20 eV without RPBE)", "signs": "agree"}, "mean_of_all_copies_eV": {"rev-vdW-DF2": 1.63, "r²SCAN+rVV10": 1.62, "optB88-vdW": 1.75, "RPBE": 2.16}, "in_rev-vdW-DF2": {"copies_by_their_bonds": {"C to 3 Pt": 19}, "bonds_to_the_slab_Å": {"C–Pt": "1.98"}, "to_the_nearest_other_copy_Å": "2.80", "mean_bader_charge_e": -0.21, "work_function_eV": 2.99, "largest_move_of_a_slab_atom_Å": 0.13, "the_last_copy's_wavenumbers_cm-1": "616 617 655 928 930 2989", "structure_Å": "C 0.00 7.04 1.27; H 0.00 7.04 2.37; C 5.13 4.81 1.27; H 5.13 4.82 2.37; C 2.24 8.70 1.27; H 2.25 8.70 2.37; C 4.81 7.59 1.27; H 4.81 7.59 2.37; C -2.24 5.37 1.27; H -2.24 5.37 2.37; C 0.64 1.48 1.27; H 0.64 1.48 2.37; C 5.45 2.04 1.27; H 5.45 2.04 2.37; C 4.49 10.37 1.27; H 4.49 10.37 2.37; C 7.38 6.48 1.27; H 7.38 6.48 2.37; C -0.32 9.81 1.27; H -0.32 9.81 2.37; C 3.21 0.37 1.27; H 3.21 0.37 2.37; C 8.02 0.92 1.27; H 8.02 0.93 2.37; C -5.13 9.26 1.27; H -5.13 9.26 2.37; C 10.26 2.59 1.27; H 10.26 2.59 2.37; C -2.57 8.15 1.27; H -2.57 8.15 2.37; C 7.70 3.70 1.27; H 7.70 3.70 2.37; C 2.57 5.92 1.27; H 2.57 5.93 2.37; C 0.32 4.26 1.27; H 0.32 4.26 2.37; C 2.89 3.15 1.27; H 2.89 3.15 2.37"}}], "denser_layers": "With 20 copies PET-MAD's relaxations left no such layer: two copies came within bonding distance (32 starts). DFT didn't try that count. So the last row is where the search ended, and a real layer may saturate before or after it.", "unevenness": "In rev-vdW-DF2 these counts lie above patches of a thinner and a denser layer: 17 (0.52 eV a cell). Either the copies gather into islands, or the denser layer rebuilds the face, or the cell or the search missed a lower arrangement.", "whether_the_methods_agree_on_further_copies": {"margin_eV": 0.05, "on_each_member's_sign": {"agree": 5, "disagree": 0}, "on_each_pair's_order": {"agree": 10, "disagree": 0}}, "doubts": ["Some of these results are doubtful; see the notes after them."], "notes_on_the_results": {"doubts": ["With 12, 15, 16 in the cell, atoms of the slab move by up to 1.3 Å, which the listed structures don't show. So those energies include a lifting of atoms or a rebuilding of the face, which wasn't searched for itself. They can lie several eV a cell above the lowest, so no further copy's energy is listed between such a row and the next."]}, "run_times": ["a search for a fragment's layers with the learned potential PET-MAD (126 atoms): 2,145 s on 16 vCPUs (Intel Xeon).", "anneals by molecular dynamics, and relaxations with a learned potential, and not DFT, 9 runs (78 to 114 atoms): 23 to 89 s each on one shared H100.", "relaxations with a learned potential, and not DFT, 9 runs (78 to 114 atoms): 1 s each on one shared H100.", "rev-vdW-DF2 relaxation of a slab in our DFT code, 34 runs (76 to 114 atoms): 59 to 344 s each on 16 vCPUs (AMD EPYC, Intel Xeon).", "rev-vdW-DF2 single point on a slab in our DFT code, with a search for lower electronic states, 11 runs (76 to 114 atoms): 46 to 1,118 s each on 16 vCPUs (AMD EPYC, Intel Xeon).", "r²SCAN+rVV10 single point on a slab in our DFT code, with a search for lower electronic states, 10 runs (76 to 114 atoms): 154 to 908 s each on 16 vCPUs (AMD EPYC, Intel Xeon).", "optB88-vdW single point on a slab in our DFT code, with a search for lower electronic states, 10 runs (76 to 114 atoms): 68 to 268 s each on 16 vCPUs (AMD EPYC, Intel Xeon).", "RPBE single point on a slab in our DFT code, with a search for lower electronic states, 10 runs (76 to 114 atoms): 59 to 168 s each on 16 vCPUs (AMD EPYC, Intel Xeon).", "rev-vdW-DF2 force constants of an adsorbate by finite differences in our DFT code, 9 runs (78 to 114 atoms): 228 to 1,237 s each on 16 vCPUs (AMD EPYC, Intel Xeon)."]}